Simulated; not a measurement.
{"material": "amorphous SiO₂/largely crystalline HfO₂ with an oxide layer of 50% Be and 50% Nb", "family": "dipole layers between amorphous silica and largely crystalline hafnia", "design": {"dopant": "Nb", "codopant": "Be", "share": 50}, "added_cations_1e14_per_cm2": {"Be": 3.63, "Nb": 3.63}, "method": "Learned potentials made this structure. NEP89 quenched the two films, and PET-MAD relaxed them, and then, with every mass set to 25 u, melted the middle of the stack at 5000 K, held it at 3200 K for 4.5 ps, cooled it to 1400 K in 9 ps and then to 100 K, and relaxed it. r²SCAN at 500 eV (PAW, Γ point, dipole correction) then relaxed it for up to 12 steps, towards 0.12 eV/Å. Atoms tagged 0 stayed where the potentials put them, and those tagged 2 moved as one body. The undoped stacks' and crystalline oxides' values were calculated beforehand in the DFT code, with the same PAW files. A threshold shift is the vacuum step of a blank, which is the same stack with a layer of HfO₂, less this stack's.", "check_against_measurements": "This method missed its check: for six elements, differences between mean shifts were 0.32 V off, where 0.25 was allowed and predicting no change gives 0.44. That supports a large change's direction, and not its size. The other quantities are unchecked. No measured shift was compared for Be. No measured shift was compared for Nb.", "limits": "There is no silicon channel, gate metal or fixed charge, and the layer was put at the interface by hand. The potentials have no explicit long-range electrostatics. PET-MAD's energies favour large dipoles more than r²SCAN's do, so it probably exaggerates differences between layers. The slab's free faces can set its gap. The melt's height is fixed by an assumed volume for each oxide, which the added thickness mostly repeats.", "note": "This is one small glass. Its step scatters from glass to glass by 0.6 to 1.2 V, depending on the layer, so only the mean of many is a prediction. A state's shares are as the DFT code divides it among the atoms, and another division would give other shares.", "zero_of_the_shifts": "The blank only adds HfO₂ to HfO₂, which should shift nothing, yet its vacuum step lies 0.26 ± 0.05 V from that of the stack with no layer, for an unknown cause. So the zero of these shifts is unsure by about that much, and those from the blank were mostly more negative than the measured ones. This layer's mean shift is negative from the blank and positive from the stack with no layer, so the calculation doesn't show which way it moves a threshold.", "threshold_shift_of_all_cells_V": {"mean": -0.103, "standard_error": 0.074, "cells": 126, "mean_from_the_stack_with_no_layer": 0.166}, "r2SCAN": {"vacuum_step_hafnia_less_silica_eV": -2.085, "slab_gap_eV": 2.974, "highest_filled_state_shares": {"Si": 0.03, "O": 0.94, "Hf": 0.0, "Nb": 0.0, "Be": 0.03}, "lowest_empty_state_shares": {"Si": 0.0, "O": 0.32, "Hf": 0.08, "Nb": 0.59, "Be": 0.0}, "threshold_shift_V": 0.48, "largest_force_left_eV_per_angstrom": 0.119, "dopants": {"Be": {"effective_coordination_number": 3.33, "oxygen_bond_angstrom": 1.574, "share_of_its_oxygens_on_Si": 0.75, "share_of_its_oxygens_on_Hf": 0.5}, "Nb": {"effective_coordination_number": 4.56, "oxygen_bond_angstrom": 1.901, "share_of_its_oxygens_on_Si": 0.37, "share_of_its_oxygens_on_Hf": 0.58}}, "Si_O_Si_bridges": 39, "oxygens_on_one_Si": 18, "O_O_bonds": 0}, "structure_from_the_learned_potentials": {"cell_angstrom": [10.5, 10.5, 29.0], "elements": "Si Si O O Si O O Si O Si Si Si O O O O Si Si O O O O Si O O O O O Si O Si O O O O O Si O Si O Si O O O O O O O O O Si O Si Si Si Si O Si O O O O O Si Si O O O O O O Si O Hf O Hf O O O O O O O O O Hf O Hf Hf O O O O O O Hf Hf O Hf Hf O O O O O O Hf Hf O Hf Hf Hf O O Hf O Hf O O Hf O Hf O O Hf Hf O Hf O O O O O O Hf O O O O Hf O Hf O O Nb Be Nb O O Nb O O O O O O O O Be Be Be O O Nb O O", "tags": "0110000100011010001011010101101001010110101110000001011100011110110101012221211111212112122112121111211222211121222122222222121122211122112211111111111111111111111111", "positions_angstrom": [[4.136, 7.156, 6.45], [7.143, 9.927, 12.136], [7.452, 2.888, 11.17], [8.192, 3.64, 8.768], [0.783, 10.255, 6.102], [3.46, 0.611, 9.134], [5.888, 6.121, 8.669], [6.029, 7.294, 11.808], [10.328, 5.417, 8.047], [1.398, 2.364, 6.596], [1.23, 7.497, 6.021], [9.922, 9.146, 16.123], [8.153, 9.444, 10.924], [1.045, 3.868, 6.172], [0.951, 0.506, 10.065], [9.166, 0.664, 8.967], [3.33, 0.616, 7.527], [4.938, 7.411, 9.065], [6.097, 8.74, 12.496], [4.761, 0.127, 6.987], [5.538, 6.306, 12.964], [8.685, 4.423, 14.208], [5.347, 4.935, 7.647], [6.299, 0.668, 11.711], [4.253, 4.158, 8.556], [7.604, 7.004, 11.304], [7.31, 9.97, 7.203], [1.296, 6.751, 10.076], [8.846, 7.997, 10.815], [4.71, 5.647, 6.331], [8.685, 3.544, 10.349], [0.608, 2.029, 7.977], [0.932, 1.259, 5.467], [2.392, 9.124, 10.685], [3.703, 7.352, 8.009], [2.961, 3.379, 10.692], [5.804, 9.42, 7.271], [5.319, 2.186, 9.801], [9.765, 4.596, 12.988], [8.168, 1.87, 6.822], [10.47, 1.494, 9.338], [9.794, 10.191, 6.698], [9.398, 0.077, 15.601], [4.526, 5.354, 15.104], [2.116, 7.502, 12.607], [0.265, 6.257, 5.578], [1.03, 7.616, 7.65], [5.348, 8.243, 6.203], [2.071, 10.156, 7.12], [5.714, 8.797, 8.775], [7.937, 3.423, 7.195], [10.055, 2.683, 10.328], [8.584, 0.428, 7.445], [2.498, 0.238, 10.418], [4.491, 3.524, 10.025], [1.405, 7.944, 11.184], [6.418, 3.913, 7.018], [10.377, 4.962, 6.485], [2.784, 7.264, 5.593], [4.85, 7.314, 10.668], [0.615, 3.614, 12.871], [9.143, 4.698, 11.46], [3.487, 4.358, 13.04], [0.256, 6.779, 8.816], [4.922, 4.968, 13.61], [0.709, 8.734, 15.195], [2.973, 2.084, 6.897], [9.378, 7.481, 9.358], [0.846, 8.879, 5.251], [5.335, 4.436, 11.06], [8.918, 4.305, 6.24], [7.968, 0.406, 14.837], [3.558, 0.306, 23.685], [10.178, 7.304, 22.222], [6.044, 2.054, 21.921], [8.626, 5.548, 19.589], [6.041, 5.553, 21.929], [4.784, 7.295, 20.101], [6.903, 10.049, 15.796], [7.398, 3.648, 19.595], [2.341, 7.634, 19.614], [1.826, 2.41, 18.866], [0.792, 9.052, 21.929], [2.909, 2.07, 14.158], [0.79, 5.555, 21.935], [3.19, 5.053, 16.514], [10.055, 4.019, 19.978], [2.265, 2.055, 23.313], [6.151, 0.227, 17.683], [8.806, 3.803, 23.69], [8.767, 2.059, 21.726], [8.874, 7.915, 15.881], [7.353, 1.903, 17.594], [3.52, 2.061, 21.729], [7.412, 7.302, 19.789], [10.177, 3.804, 22.218], [3.585, 1.95, 19.693], [1.723, 3.572, 16.353], [0.524, 3.856, 18.045], [8.435, 1.917, 19.509], [6.042, 9.053, 21.926], [9.973, 0.258, 20.03], [1.971, 5.228, 18.351], [3.518, 9.052, 21.733], [3.556, 3.803, 23.688], [8.764, 5.553, 21.733], [2.264, 5.553, 23.318], [8.025, 5.723, 16.181], [4.621, 0.192, 20.232], [8.711, 8.944, 19.539], [2.263, 9.052, 23.317], [0.71, 0.609, 18.323], [8.806, 0.306, 23.68], [8.805, 7.304, 23.692], [7.513, 9.052, 23.314], [9.857, 7.258, 20.033], [10.181, 0.304, 22.213], [6.365, 3.802, 23.739], [3.515, 5.553, 21.732], [7.514, 2.055, 23.31], [3.555, 7.303, 23.686], [4.93, 0.304, 22.215], [6.367, 0.306, 23.739], [1.115, 3.802, 23.745], [3.345, 5.79, 19.661], [7.512, 5.552, 23.316], [9.52, 5.252, 17.563], [6.172, 3.514, 17.829], [1.118, 0.305, 23.74], [1.115, 7.306, 23.749], [6.364, 7.304, 23.742], [7.095, 5.512, 18.068], [4.738, 9.023, 18.157], [10.175, 9.347, 17.751], [4.927, 3.803, 22.214], [8.767, 9.05, 21.731], [6.946, 4.09, 16.001], [4.218, 3.336, 16.83], [0.793, 2.056, 21.926], [4.927, 7.302, 22.216], [4.278, 3.893, 20.005], [6.024, 7.303, 18.306], [7.416, 0.198, 19.53], [4.438, 5.916, 17.937], [3.09, 1.854, 15.993], [7.339, 3.396, 14.545], [2.396, 2.936, 12.457], [1.956, 6.256, 15.346], [2.336, 10.481, 19.334], [1.086, 7.219, 14.14], [7.643, 1.916, 14.638], [10.308, 6.093, 13.434], [10.32, 8.196, 11.622], [6.133, 3.85, 13.45], [1.699, 0.754, 16.585], [7.365, 8.89, 17.874], [2.723, 1.101, 11.777], [8.096, 10.108, 13.434], [6.392, 3.79, 11.915], [7.377, 8.528, 16.235], [6.377, 1.747, 10.731], [6.579, 7.152, 16.25], [5.175, 1.862, 18.571], [3.532, 9.046, 19.66], [4.494, 0.744, 16.373], [9.885, 2.108, 18.062]]}, "structure_after_r2SCAN": {"cell_angstrom": [10.5, 10.5, 29.0], "elements": "Si Si O O Si O O Si O Si Si Si O O O O Si Si O O O O Si O O O O O Si O Si O O O O O Si O Si O Si O O O O O O O O O Si O Si Si Si Si O Si O O O O O Si Si O O O O O O Si O Hf O Hf O O O O O O O O O Hf O Hf Hf O O O O O O Hf Hf O Hf Hf O O O O O O Hf Hf O Hf Hf Hf O O Hf O Hf O O Hf O Hf O O Hf Hf O Hf O O O O O O Hf O O O O Hf O Hf O O Nb Be Nb O O Nb O O O O O O O O Be Be Be O O Nb O O", "tags": "0110000100011010001011010101101001010110101110000001011100011110110101012221211111212112122112121111211222211121222122222222121122211122112211111111111111111111111111", "positions_angstrom": [[4.136, 7.156, 6.45], [7.176, 9.856, 12.062], [7.558, 2.747, 11.124], [8.192, 3.64, 8.768], [0.783, 10.255, 6.102], [3.46, 0.611, 9.134], [5.888, 6.121, 8.669], [6.08, 7.224, 11.787], [10.328, 5.417, 8.047], [1.398, 2.364, 6.596], [1.23, 7.497, 6.021], [10.1, 8.934, 15.991], [8.159, 9.376, 10.834], [1.045, 3.868, 6.172], [0.956, 0.431, 10.033], [9.166, 0.664, 8.967], [3.33, 0.616, 7.527], [4.938, 7.411, 9.065], [6.154, 8.666, 12.481], [4.761, 0.127, 6.987], [5.619, 6.187, 12.913], [8.824, 4.226, 14.162], [5.347, 4.935, 7.647], [6.321, 0.599, 11.65], [4.253, 4.158, 8.556], [7.66, 6.936, 11.299], [7.31, 9.97, 7.203], [1.298, 6.664, 10.058], [8.882, 7.947, 10.809], [4.71, 5.647, 6.331], [8.748, 3.491, 10.312], [0.608, 2.029, 7.977], [0.932, 1.259, 5.467], [2.4, 9.036, 10.619], [3.703, 7.352, 8.009], [3.084, 3.211, 10.655], [5.804, 9.42, 7.271], [5.462, 2.124, 9.647], [9.885, 4.456, 12.933], [8.168, 1.87, 6.822], [10.498, 1.451, 9.323], [9.794, 10.191, 6.698], [9.569, -0.136, 15.469], [4.71, 5.146, 15.054], [2.212, 7.357, 12.52], [0.265, 6.257, 5.578], [1.03, 7.616, 7.65], [5.348, 8.243, 6.203], [2.071, 10.156, 7.12], [5.714, 8.797, 8.775], [7.937, 3.423, 7.195], [10.132, 2.665, 10.295], [8.584, 0.428, 7.445], [2.501, 0.154, 10.386], [4.59, 3.422, 9.956], [1.434, 7.856, 11.157], [6.418, 3.913, 7.018], [10.377, 4.962, 6.485], [2.784, 7.264, 5.593], [4.879, 7.279, 10.669], [0.73, 3.489, 12.802], [9.191, 4.628, 11.448], [3.615, 4.226, 12.98], [0.256, 6.779, 8.816], [5.057, 4.818, 13.537], [0.924, 8.565, 15.106], [2.973, 2.084, 6.897], [9.395, 7.48, 9.34], [0.846, 8.879, 5.251], [5.442, 4.3, 11.016], [8.918, 4.305, 6.24], [8.125, 0.199, 14.736], [3.764, 0.003, 23.554], [10.384, 7.001, 22.09], [6.25, 1.752, 21.79], [8.846, 5.267, 19.461], [6.248, 5.251, 21.797], [5.008, 7.003, 19.977], [7.111, 9.774, 15.685], [7.607, 3.354, 19.481], [2.577, 7.338, 19.46], [2.043, 2.117, 18.736], [0.999, 8.749, 21.798], [3.152, 1.922, 14.082], [0.996, 5.252, 21.803], [3.364, 4.788, 16.414], [10.254, 3.709, 19.859], [2.471, 1.752, 23.182], [6.36, -0.061, 17.558], [9.012, 3.5, 23.559], [8.973, 1.757, 21.594], [9.083, 7.683, 15.742], [7.563, 1.624, 17.484], [3.726, 1.758, 21.598], [7.63, 7.029, 19.671], [10.384, 3.501, 22.087], [3.8, 1.656, 19.558], [1.9, 3.309, 16.24], [0.724, 3.566, 17.909], [8.655, 1.632, 19.375], [6.249, 8.75, 21.795], [10.191, -0.028, 19.904], [2.17, 4.917, 18.275], [3.724, 8.749, 21.601], [3.762, 3.501, 23.556], [8.97, 5.25, 21.602], [2.47, 5.25, 23.187], [8.237, 5.441, 16.051], [4.84, -0.11, 20.098], [8.929, 8.662, 19.403], [2.47, 8.75, 23.185], [0.937, 0.334, 18.197], [9.013, 0.004, 23.549], [9.011, 7.001, 23.56], [7.719, 8.75, 23.183], [10.076, 6.966, 19.903], [10.387, 0.002, 22.082], [6.571, 3.5, 23.608], [3.721, 5.25, 21.6], [7.721, 1.752, 23.179], [3.761, 7.0, 23.555], [5.137, 0.002, 22.084], [6.574, 0.003, 23.608], [1.321, 3.5, 23.614], [3.568, 5.491, 19.534], [7.719, 5.25, 23.185], [9.734, 4.963, 17.436], [6.371, 3.236, 17.734], [1.324, 0.002, 23.608], [1.321, 7.003, 23.618], [6.571, 7.002, 23.611], [7.315, 5.24, 17.966], [4.948, 8.732, 18.019], [10.362, 9.103, 17.615], [5.133, 3.501, 22.083], [8.973, 8.747, 21.6], [7.105, 3.838, 15.926], [4.397, 3.072, 16.756], [0.999, 1.753, 21.795], [5.134, 6.999, 22.084], [4.522, 3.589, 19.874], [6.243, 7.013, 18.18], [7.639, -0.093, 19.411], [4.642, 5.637, 17.82], [3.313, 1.588, 15.888], [7.461, 3.184, 14.466], [2.519, 2.797, 12.41], [2.138, 6.03, 15.271], [2.552, 10.179, 19.207], [1.261, 7.026, 14.091], [7.752, 1.704, 14.583], [10.423, 5.938, 13.423], [10.357, 8.115, 11.62], [6.281, 3.714, 13.38], [1.918, 0.473, 16.462], [7.582, 8.603, 17.746], [2.74, 0.954, 11.773], [8.219, 9.981, 13.297], [6.509, 3.652, 11.85], [7.592, 8.243, 16.115], [6.478, 1.637, 10.618], [6.796, 6.872, 16.126], [5.38, 1.555, 18.437], [3.751, 8.752, 19.526], [4.731, 0.483, 16.227], [10.102, 1.817, 17.926]]}, "run_times": ["melt and quench of 2 cells with the learned potential PET-MAD, 64 runs (166 atoms): 3,505 to 8,430 s each on 4 vCPUs (AMD EPYC).", "r²SCAN relaxation, 128 runs (166 atoms): 115 to 928 s each on 16 vCPUs (AMD EPYC, Intel Xeon).", "HSE06 single point, 4 runs (166 atoms): 408 to 660 s each on 16 vCPUs (AMD EPYC, Intel Xeon)."]}